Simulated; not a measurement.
{"formula": "KCdSbCl6", "space_group": "P312", "property": "relaxed structure and formation energy", "method": {"name": "r²SCAN+rVV10", "program": "dft"}, "notes": ["A learned potential took the relaxation's first steps, and DFT finished it. No distortion of lower symmetry was looked for, except any that an order of spins or orbitals brings, so the crystal may be unstable against one.", "The values with spin–orbit coupling rest on a further run, with no atom moved. All the others leave it out.", "The hull is built from a list of measured and predicted phases of these elements, in the same method. Most of those were relaxed by a learned potential and then loosely by DFT, which in a few left the potential's cell as it was.", "The formation energy is relative to bcc K, hcp Cd, rhombohedral Sb and Cl₂ molecules.", "Our list of phases has no other structure of this formula, so none was compared.", "The gap of a halide in r²SCAN+rVV10 is typically 25 to 35% too narrow, by our tests.", "With spin–orbit coupling a gap in r²SCAN+rVV10 is usually too narrow, so it needn't be nearer the real one than the gap without."], "structure": {"cell": {"a": 6.86, "c": 6.568}, "sites": [["K", "1a", 0, 0, 0], ["Cd", "1d", "1/3", "2/3", 0.5], ["Sb", "1f", "2/3", "1/3", 0.5], ["Cl", "6l", 0.0037, 0.3706, 0.2698]], "relaxed_in": "r²SCAN+rVV10", "before_relaxation": {"source": "a calculated one from the Alexandria database", "space_group": "P312", "cell": {"a": 6.962, "c": 6.928}, "sites": [["K", "1a", 0, 0, 0], ["Cd", "1d", "1/3", "2/3", 0.5], ["Sb", "1f", "2/3", "1/3", 0.5], ["Cl", "6l", 0.0016, 0.3705, 0.2802]]}}, "values": {"formation_energy_eV_per_atom": -1.458, "energy_above_hull_meV_per_atom": 40, "cohesive_energy_eV_per_atom": 2.89, "band_gap_eV": 3.7, "gap_is_direct": true, "least_direct_gap_eV": 3.7, "density_g_per_cm3": 3.01, "volume_Å3_per_atom": 29.74, "magnetic_order": "none", "formation_energy_with_spin_orbit_eV_per_atom": -1.453, "band_gap_with_spin_orbit_eV": 3.39, "least_direct_gap_with_spin_orbit_eV": 3.39, "dimensions_of_bonding": 3, "is_polar": false, "nearest_neighbours_Å": {"Cd–Cl": 2.63, "Sb–Cl": 2.67, "K–Cl": 3.09}, "neighbours": {"K": "6 Cl at 3.09 Å [KCl₆ octahedron]", "Cd": "6 Cl at 2.63 Å [CdCl₆ octahedron, angles 84 to 96°]", "Sb": "6 Cl at 2.67 Å [SbCl₆ octahedron, angles 83 to 96°]", "Cl": "1 Cd at 2.63 Å, 1 Sb at 2.67 Å (Cd–Cl–Sb 97°) and 1 K at 3.09 Å"}, "shortest_distances_of_other_pairs_Å": {"Cd–Sb": 3.96}, "lowest_mixture_of_other_formulas": [{"formula": "KCdCl3", "space_group": "Pnma", "share_of_atoms": 0.556, "formation_energy_eV_per_atom": -1.818, "structure_is_from": "the Materials Project"}, {"formula": "SbCl3", "space_group": "Pnma", "share_of_atoms": 0.444, "formation_energy_eV_per_atom": -1.099, "structure_is_from": "the Materials Project"}], "energy_above_that_mixture_meV_per_atom": 40}, "notes_on_the_results": {"notes": ["Through its 6 Cl, Cd shares edges with 3 Sb. Through its 6 Cl, Sb shares edges with 3 Cd. That count leaves out K.", "No moments survive from a start with parallel spins.", "The band gap is direct, at a point near k = (0.67, −0.33, 0.19). The valence bands are as high at A, to within 0.01 eV. Here k is in the reciprocal axes of the conventional cell."], "on_the_method": {"known_error": "On compounds with a large volume per atom in our tests, it missed measured formation enthalpies by 0.06 eV per atom and volumes by 1.7% on average. Its competing phases and elements may have used any of our builds. Put on one zero, their energies agreed within 0.13 meV per atom in nine of ten, but about one magnetic run in fifty ended in another state."}}, "run_times": {"relaxation_and_ground_state": ["The learned potential PET-MAD, first guess at the structure, which DFT may not use (9 atoms): 11 s on 4 vCPUs (Intel Xeon).", "r²SCAN+rVV10 single point, 3 runs (9 atoms): from 9 s (3×3×3 k-mesh) to 26 s (4×4×4 k-mesh, spin-polarised) on 4 vCPUs, summing to 46 s.", "r²SCAN+rVV10 relaxation (9 atoms, 4×4×4 k-mesh, 6 steps): 9 s on 4 vCPUs (AMD EPYC).", "r²SCAN+rVV10 single point with band energies, 2 runs (9 atoms, 4×4×4 k-mesh): 14 s (bands at 49 k-points) and 21 s (bands at 19 k-points) on 4 vCPUs.", "r²SCAN+rVV10+SOC single point with band energies, 2 runs (9 atoms, 3×3×3 k-mesh): 6 s (bands at 9 k-points) and 8 s (with a search for the band edges over many further k-points) on 16 vCPUs (AMD EPYC).", "Together these used 10 vCPU-minutes."]}}